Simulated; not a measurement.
{"formula": "Sr2FeHfO6", "space_group": "P4/mmm", "property": "orbital make-up of the electronic states", "method": {"name": "r²SCAN+U (U = 2.5 eV on Fe), with Löwdin's projections of the states", "program": "our DFT code", "known_error": "In our tests on eleven compounds of Cr to Ni, VASP's U, which acts on other orbitals than our DFT code's, gave the d states 1 to 9 points more of the valence edge, in one made the lowest empty state another band's, and moved the d states' centre up by up to 0.4 eV and the anion's p down by up to 0.6 in the five where those were compared, while another choice of orbitals often changes a share by 10 to 60% of itself."}, "notes": ["Our DFT code projects the states on free atoms' orbitals, made orthogonal by Löwdin's method, and our own script averages over energy, so counts and shares are approximate.", "A shell's centre is the mean energy of the middle 80% of its filled states, over all its element's atoms, and its marks are the means around their 10% and 90% points. Its count includes its share of the bonds, so a formally empty shell has one too.", "What a shell has below the lowest energy that is counted, as in the 2s bands of N, O and F, is left out, so its count can be short.", "Energies are from the Fermi level, and states are counted down to −12 eV. A shell may have gaps between its marks, so its centre is a mean and needn't be a level. Weight in a distant band can pull a mark far out, and the centre too.", "The U lowers the filled states of the shell that it acts on and raises the empty ones, so these figures depend on its size.", "Densities of states are of both spins, and are converged to about 5%, except beside narrow peaks and in dips. Those at the Fermi level are averaged over about 0.1 eV, so beside a steep edge they take in its tail.", "The rest of the states lies in shells that aren't named, such as most elements' outer s, or in no orbital, as between the atoms. Most metals' empty p shells aren't projected on, so their neighbours' counts and shares take in part of that weight.", "The empty d shell of Sr is projected on for the shares, and not for the counts.", "The d shell of Sr is wide enough to take in part of the neighbours' states, so its weight at the Fermi level can be too high.", "These states are calculated without spin–orbit coupling, which would split Hf 5d.", "The remaining notes are on the crystal's structure and ground state.", "r²SCAN+U can choose the wrong magnetic order, or give one to a crystal that really has none."], "caution": "The crystal's structure or ground state is in some doubt; see the notes after the results.", "values": {"filled_shells": {"Fe 3d": {"electrons_per_atom": 5.6, "centre_eV": -6.26, "lower_mark_eV": -7.3, "upper_mark_eV": -2.7}, "Hf 5d": {"electrons_per_atom": 1.8, "centre_eV": -3.75, "lower_mark_eV": -4.9, "upper_mark_eV": -2.3}, "O 2p": {"electrons_per_atom": 5.1, "centre_eV": -2.62, "lower_mark_eV": -4.9, "upper_mark_eV": -1.0}}, "states_at_the_fermi_level_per_eV_per_atom": 0.065, "mean_states_per_eV_per_atom_in_ranges_from_the_fermi_level": {"−1.5 to 0 eV": 0.52, "−0.3 to 0 eV": 0.061, "0 to 0.3 eV": 0.075, "0 to 1.5 eV": 0.083}, "shares_at_the_fermi_level_percent": {"O 2p": 71, "Fe 3d": 21, "Hf 5d": 2, "the rest": 5}, "states_at_the_fermi_level_per_eV_per_atom_of_its_element": {"Sr 4d": 0.001, "Fe 3d": 0.14, "Hf 5d": 0.012, "O 2p": 0.078}}, "structure": {"cell": {"a": 4.037, "c": 7.838}, "sites": [["Sr", "2g", 0, 0, 0.2326], ["Fe", "1c", 0.5, 0.5, 0], ["Hf", "1d", 0.5, 0.5, 0.5], ["O", "2e", 0, 0.5, 0.5], ["O", "2f", 0, 0.5, 0], ["O", "2h", 0.5, 0.5, 0.236]], "relaxed_in": "r²SCAN+U (U = 2.5 eV on Fe)", "starting_structure": "a calculated one from the Alexandria database"}, "ground_state": {"method": "r²SCAN+U", "program": "our DFT code", "energy_above_hull_meV_per_atom": 45, "magnetic_order": "ferromagnetic"}, "notes_on_the_results": {"notes": ["Within 1.5 eV of the Fermi level the density of states, per eV and atom and averaged over about 0.1 eV, is highest (1.13) at −1.45 eV. Within 1.5 eV of the Fermi level it is lowest (0.047) at +1.25 eV.", "The remaining notes are on the crystal's structure and ground state.", "The Fe ions lie on a symmetry axis and, by a rough count from the net moment, may have their d level partly filled, and no run started from a Jahn–Teller distortion that alternates from ion to ion. So r²SCAN+U could have missed a gap that needs such a distortion, or an order of the orbitals or charges.", "The electrons with a U may settle in several states, and this is the lowest that a search found in this cell.", "The crystal comes out as a metal with its U, which suits insulators: a U favours moments, and an order of charges or orbitals that would open a gap can be missed."]}, "run_times": {"this_property": ["Our DFT code, r²SCAN+U single point with density of states, 2 runs (10 atoms, 405 k-points, 2,304-point k-mesh for the density of states, spin-polarised): 27 to 29 s each on 16 vCPUs (AMD EPYC).", "Of these, the runs added for the analysis of the shells (methods run: r²SCAN+U) used 7.7 vCPU-minutes.", "Of these, the runs added for the analysis of the Fermi level (methods run: r²SCAN+U) used 7.2 vCPU-minutes.", "A calculation may also rest on runs that weren't added for it."]}}